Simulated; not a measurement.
{"formula": "CdSO4", "space_group": "Pmn2_1", "property": "relaxed structure and ground state", "method": {"name": "revPBE+D3", "program": "dft", "in_general": "The crystal is relaxed with density functional theory in a plane-wave PAW code, using revPBE+D3, with spin. That is revPBE, a GGA functional, with the D3(BJ) correction for dispersion forces. DFT starts from a learned potential's guess (PET-MAD or PET-OMat) where that lies near the starting structure, and from the starting structure too where the guess goes far. A few collinear magnetic orders are tried wherever a moment survives, and the relaxation keeps the starting symmetry unless such an order lowers it. All this is at 0 K, for perfectly ordered crystals, without zero-point energy, spin–orbit coupling or a Hubbard U.", "caveats": ["This is the usual orthorhombic CdSO₄. We have no sound structure of the trigonal form that has also been reported."]}, "structure": {"cell": {"a": 6.597, "b": 4.749, "c": 4.793}, "sites": [["Cd", "2a", 0, 0.1419, 0], ["S", "2a", 0, 0.6634, 0.4771], ["O", "2a", 0, 0.3551, 0.421], ["O", "2a", 0, 0.7007, 0.7862], ["O", "4b", 0.1805, 0.8029, 0.3437]], "relaxed_in": "revPBE+D3", "starting_structure": "a measured one from the Crystallography Open Database", "before_relaxation": {"space_group": "Pmn2_1", "cell": {"a": 6.558, "b": 4.698, "c": 4.719}, "sites": [["Cd", "2a", 0, 0.1416, 0], ["S", "2a", 0, 0.6657, 0.4806], ["O", "2a", 0, 0.36, 0.4203], ["O", "2a", 0, 0.7009, 0.7921], ["O", "4b", 0.1798, 0.8052, 0.3513]]}}, "values": {"volume_Å3_per_atom": 12.51, "density_g_per_cm3": 4.61, "formation_energy_eV_per_atom": -1.317, "band_gap_eV": 3.25, "least_direct_gap_eV": 3.53, "magnetic_order": "none"}, "measured": ["Measured at an unlisted temperature: a = 6.558 Å, b = 4.698 Å and c = 4.719 Å (Zeitschrift für Kristallographie 153, 121, 1980; COD 8103529). The relaxed volume is 3.3% larger. In the measured cell, the relaxed fractional coordinates put every atom within 0.04 Å of its measured place."], "notes_on_the_results": {"notes": ["Relaxed CdSO₄: space group Pmn2_1, 12 atoms in the primitive cell, 12.51 Å³ per atom, 4.61 g/cm³", "Neighbours: Cd has 8 O at 2.25 to 2.95 Å. S has 4 O (2 at 1.49 and 2 at 1.51 Å). O1 has 1 S at 1.49 Å and 2 Cd at 2.26 and 2.95 Å. O2 has 1 S at 1.49 Å and 2 Cd at 2.33 and 2.84 Å. O3 has 1 S at 1.51 Å and 2 Cd at 2.25 and 2.59 Å. The shortest Cd–S distance is 3.22 Å.", "Formation energy: −1.317 eV per atom, from hcp Cd (space group P6_3/mmc), orthorhombic S₈ (space group Fddd) and O₂ molecules.", "Magnetism: no moments survive from a start with parallel spins.", "Band gap (revPBE+D3): 3.25 eV, indirect, from the zone-boundary point k = (0, 0.5, 0) to Γ. The least direct gap is 3.53 eV, at Γ. Here k is in the reciprocal axes of the conventional cell."]}, "run_times": {"this_calculation": ["revPBE+D3 single point, 2 runs (12 atoms): 9 s (72 k-points, spin-polarised) and 11 s (240 k-points) on 4 vCPUs (AMD EPYC).", "revPBE+D3 relaxation (12 atoms, 72 k-points, 8 steps): 11 s on 4 vCPUs (AMD EPYC).", "revPBE+D3 single point with band energies, 3 runs (12 atoms, 72 k-points): from 6 s (bands at 10 k-points) to 13 s (bands at 103 k-points) on 4 vCPUs (AMD EPYC), summing to 26 s.", "s-dftd3, D3 dispersion energies at several volumes (12 atoms): 1 s on 4 vCPUs (Intel Xeon).", "Together these used 3.9 vCPU-minutes."]}}